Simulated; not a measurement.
{"formula": "BiO(NO3)", "space_group": "Pcca", "property": "point defect", "of": {"defect": "Cr on Bi's site"}, "method": {"name": "r²SCAN+rVV10 supercell at one k-point, searched from several starting structures in PBEsol, corrected for its size, and set against HSE06's band edges", "program": "VASP 6.6.1, with our DFT code for the band edges and the permittivity, and pydefect 0.10.1 for the correction", "known_error": "Twenty-nine levels of Ti to Cu, nearly all in tetrahedral semiconductors, were 0.2 eV from measured ones on average, but both in gaps of over 3.5 eV were 0.8 too high; formation energies were 0.5 eV off for Schottky and Frenkel pairs, nearly all in halides, and a like calculation of neutral oxygen vacancies was 0.8 eV off."}, "notes": ["Charges from +3 to −3 were calculated, in a supercell of 96 atoms whose images lie 11.3 Å apart. There, at one mean-value k-point, away from Γ, VASP relaxed 30 defect structures with PBEsol, and then, with r²SCAN+rVV10, the best at each charge that the defect held. A relaxation stops, often at its first step in the second functional, once it is predicted to gain under 4 meV more in the first or 8 meV in the second, and that gain is counted. One that runs out of steps may have up to 50 meV left. The size correction (after Kumagai and Oba) uses a static permittivity of 11 to 44 by axis.", "Only the nearest neighbours are listed, so longer bonds may be left out.", "The remaining notes are on the crystal's structure and ground state.", "Without spin–orbit coupling, a wide gap in r²SCAN+rVV10 of an oxide of Bi is typically within about 10% of the measured edge of absorption.", "With spin–orbit coupling a gap in r²SCAN+rVV10 is usually too narrow, so it needn't be nearer the real one than the gap without."], "structure": {"cell": {"a": 5.63, "b": 9.223, "c": 5.646}, "sites": [["Bi", "4c", 0, 0.1321, 0.25], ["N", "4c", 0, 0.6366, 0.25], ["O", "4c", 0, 0.5067, 0.25], ["O", "4d", 0.25, 0, 0.0141], ["O", "8f", 0.1351, 0.2896, 0.8878]], "relaxed_in": "r²SCAN+rVV10", "starting_structure": "a guess, made by putting other elements into another crystal's structure, and relaxing or resizing it with learned potentials"}, "values": {"stable_charges": null, "transition_levels": null, "formation_energy_with_fermi_level_at_valence_band_top_eV": null, "formation_energy_with_fermi_level_in_mid_gap_eV": null}, "ground_state": {"method": "r²SCAN+rVV10", "program": "our DFT code", "energy_above_hull_meV_per_atom": 0, "magnetic_order": "none"}, "notes_on_the_results": {"notes": ["The band edges are HSE06's, by our DFT code, 4.1 eV apart. Aligned by the mean electrostatic potential, HSE06's valence-band top lies 0.66 eV below r²SCAN+rVV10's, and its conduction-band bottom 0.40 eV above r²SCAN+rVV10's, whose gap is 3.03 eV with the supercell's settings. These values leave out spin–orbit coupling, which narrows the ground state's gap by 0.60 eV. Unless it is said below, a deep level stays put while those edges move, so its depth changes by that edge's shift.", "The defect's levels aren't settled, since at a charge of +3, +2, +1, 0, −1, −2 and −3 a run didn't finish or didn't settle.", "The study goes on without counting those runs of the defect, so none of the numbers below is settled. That leaves no calculated state at a charge of +3, +2, 0 and −2, though one there may be stable. It may lie far lower, so any formation energy below may be far too high, and any charge beyond those that were calculated is a guess. As the Fermi level rises through the gap, the defect's charge goes from +1 to −1. (+1/−1) isn't settled: at a charge of 0, a state that holds its electron may be missing. Whatever that state's energy, the charges +1 and −1 cross 3.32 eV above the valence-band top and 0.78 eV below the conduction-band bottom, so the donor level is at least that deep. The charge of −1 may not be stable at all, since the state at a charge of 0 may lie lower.", "At a charge of +1, with two unpaired electrons and 84% of the atoms' spin on one Cr, it has 4 O at 1.76 to 2.01 Å, where Bi had 8 O at 2.29 to 2.63 Å (of which 4 O are now 2.91 to 3.14 Å away), and lies 0.7 Å off the site. At a charge of −1, it has 8 O at 2.05 to 2.71 Å, where Bi had 8 O at 2.29 to 2.63 Å, and lies 0.3 Å off the site.", "Formation energy, not settled: 5.08 eV with the Fermi level in mid-gap (3.03 eV at the valence-band top and 5.57 eV at the conduction-band bottom), with chemical potentials, counted from the elements at 0 K, of −7.58 eV for Cr and −3.24 eV for Bi, in equilibrium with N₂ gas at 1000 K and 1 bar, solid Bi₅O₇(NO₃) from the Materials Project and solid Bi₆Cr₂O₁₅ from the Materials Project. By these energies the crystal can't form from N₂ and O₂ at 1000 K and 1 bar (−1.03 eV for N and −1.10 eV for O), so the growth that needs the least of those gases is taken, whether or not it is the best.", "At a charge of +3, +2, +1, 0, −1, −2 and −3 at least one starting structure didn't settle, or rearranged the whole cell, and is left out. Where Cr has a partly filled d or f shell, its levels are less sure, since r²SCAN misplaces such a shell."]}, "run_times": {"this_property": ["Our DFT code, r²SCAN single point (24 atoms, 36 k-points): 14 s on 4 vCPUs (AMD EPYC).", "Our DFT code, r²SCAN single point (24 atoms, 150 k-points): 9 s on 16 vCPUs (AMD EPYC).", "Our DFT code, r²SCAN single point with band energies, 3 runs (24 atoms, 36 k-points): from 8 s (bands at 50 k-points) to 10 s (bands at 44 k-points) on 16 vCPUs (AMD EPYC), summing to 28 s.", "Our DFT code, HSE06 single point with band energies, 2 runs (24 atoms, 18 k-points): 50 s (bands at 1 k-point) and 61 s (bands at 3 k-points) on 16 vCPUs (Intel Xeon).", "Our DFT code, r²SCAN single point with band energies (24 atoms, 64 k-points, bands at 4 k-points): 25 s on 4 vCPUs (Intel Xeon).", "Our DFT code, r²SCAN DFPT Γ-point phonons, permittivity and Born charges with their ground state (24 atoms, 36 k-points, further k-points of its own for the field's response): 1.8 min on 16 vCPUs (Intel Xeon).", "Our DFT code, r²SCAN DFPT Γ-point phonons with their ground state (24 atoms, 120 k-points): 2.4 min on 16 vCPUs (Intel Xeon).", "pydefect, finite-size charge corrections, 9 runs: 2 to 3 s each on 4 vCPUs, summing to 21 s.", "Its runs, timed or not, include those on the perfect crystal, and any on an element, but not those behind its hull of competing phases."]}}